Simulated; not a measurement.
{"formula": "Mn4N3", "space_group": "I4/mmm", "property": "phonon-limited electrical resistivity", "method": {"name": "An attempt at harmonic phonons and their coupling to each spin's electrons by linear response in PBEsol, without spin–orbit coupling", "program": "dft", "known_error": "It leaves out magnons and disorder of the spins, and in our tests it gave 0.24 to 0.79 times the measured resistivities of seven magnets that are ordered at 300 K, and Fe's current a polarisation of 21%, against 77% measured in a film (arXiv:2412.20531)."}, "notes": ["It's in PBEsol since we don't run r²SCAN's linear response on magnets.", "The remaining notes are on the crystal's structure and ground state.", "r²SCAN can give a metal moments that are too large, or that the real one lacks, and can choose the wrong order.", "r²SCAN's large moments on Mn made several metals' volumes over 5% too large in our tests."], "structure": {"cell": {"a": 4.171, "c": 8.139}, "sites": [["Mn", "4c", 0, 0.5, 0], ["Mn", "4e", 0, 0, 0.248], ["N", "2a", 0, 0, 0], ["N", "4d", 0, 0.5, 0.25]], "relaxed_in": "r²SCAN", "starting_structure": "a calculated one from the Alexandria database"}, "values": {"resistivity_300K_microohm_cm": null}, "ground_state": {"method": "r²SCAN", "program": "dft", "energy_above_hull_meV_per_atom": 27, "magnetic_order": "ferrimagnetic"}, "notes_on_the_results": {"notes": ["No value is given. In PBEsol it has an imaginary harmonic phonon, of 6.9i meV at q = (0, 0, 1) in the reciprocal axes of the cell that is given. In this magnetic order the crystal may distort, or be held by its atoms' own motion, or the functional may be wrong. In that phonon, Mn has 80% of the atoms' mean square displacement and N 20%. That displacement is 100% along c. Of the mean square motion between Mn and its nearest neighbours (N), 4% is along the bonds and the rest across them. The run stops at the first phonon past about 2.5i meV, so any that it hadn't reached may be more strongly imaginary. For the linear response, the crystal was first relaxed again in PBEsol, where its volume is 11.3% smaller. The moments within its atoms' spheres are 30% below the ground state's, and its net moment is 0.67 μB per formula unit, against the ground state's 0.77."]}, "run_times": {"this_property": ["PBEsol single point, 2 runs (7 atoms, spin-polarised): 5 s (128 k-points) and 16 s (1,600 k-points) on 4 vCPUs (Intel Xeon).", "PBEsol relaxation (7 atoms, 600 k-points, spin-polarised, 7 steps): 16 s on 4 vCPUs (Intel Xeon).", "PBEsol DFPT electron–phonon coupling with its ground state and Boltzmann resistivity, stopped early after an imaginary phonon (7 atoms, 432 k-points, 16-point q-mesh, spin-polarised): 2.1 min on 60 vCPUs (Intel Xeon).", "Together these used 2.1 vCPU-hours."]}}